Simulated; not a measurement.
{"formula": "K3DyV2O8", "space_group": "P-3m1", "property": "large polarons", "method": {"name": "r²SCAN, by Fröhlich's model and Feynman's solution of it, from the band masses, the Born charges and the vibrations at Γ", "program": "our DFT code", "known_error": "In our tests on six simple semiconductors and halides, the electrons' coupling lay within 20% of the value that follows from measurements in five (listed by Devreese, arXiv:cond-mat/0004497) and was half of it in CuCl (whose measured phonon we took from memory), and holes, edges of d or f bands and compounds of Pb, Bi or Po weren't tested; none of those tests used our PAW files with 4f in the core."}, "notes": ["With 4f held in the core, the band edges are those of the other electrons, and the real crystal may have a 4f level between them.", "Masses are in electron masses, at the polar phonons' energy from each band edge, and α is the Fröhlich coupling. The model leaves out short-range forces, which can trap a carrier whatever its α.", "The remaining notes are on the crystal's structure and ground state.", "Dy is calculated as trivalent, with its 4f electrons held in the core, so their moment and levels are left out. Its PAW file is pslibrary's, regenerated with an added f projector that was set by agreement with VASP.", "The gap in r²SCAN is usually too narrow, but the 4f levels that are left out, above all Pr's and Tb's, can really lie inside a wide gap, and make the real one narrower still."], "caution": "Some of these results are doubtful; see the notes after them.", "structure": {"cell": {"a": 5.918, "c": 7.52}, "sites": [["K", "1a", 0, 0, 0], ["K", "2d", "1/3", "2/3", 0.3182], ["Dy", "1b", 0, 0, 0.5], ["V", "2d", "1/3", "2/3", 0.7609], ["O", "2d", "1/3", "2/3", 0.9796], ["O", "6i", 0.1751, 0.8249, 0.679]], "relaxed_in": "r²SCAN", "starting_structure": "a calculated one from the Open Quantum Materials Database"}, "values": {"electron_frohlich_coupling": null, "electron_polaron_binding_meV": null, "electron_polaron_mass_m_e": null, "hole_frohlich_coupling": null, "hole_polaron_binding_meV": null, "hole_polaron_mass_m_e": null, "mean_longitudinal_polar_phonon_meV": null}, "ground_state": {"method": "r²SCAN", "program": "our DFT code", "energy_above_hull_meV_per_atom": 6, "magnetic_order_without_4f_moments": "none"}, "notes_on_the_results": {"notes": ["A polar vibration is so soft that the coupling depends on small errors in the forces. The lowest polar one lies at 27 cm⁻¹, and its kinetic energy is 73% K and 23% O. Adding (2.5 meV)² to the square of each vibration's energy changes the coupling by more than our limit of 8%.", "ε∞ is 3.17 and ε₀ is too large to be sure of, and 1/ε∞ − 1/ε₀, as a mean over directions, is 0.250. The longitudinal polar modes that screen most lie between 5 and 120 meV. One mean stands for them only roughly. Of all this, only ε∞ counts as a value.", "Electrons, at Γ: the conductivity mass is 1.5, and α uses ⟨√m⟩² = 1.6, over 2 bands. Summed over the polar modes, α is 7.25, and with a mean phonon of 34 meV the length √(ħ/2mω) is 8.5 Å. The polaron is bound by 286 meV, and its mass is 39. The bands' mixing, which is left out, would make the polaron heavier. The polaron's binding and mass are unsure, since so strongly coupled a carrier may well trap itself and hop, which a large polaron's model doesn't describe. None of these numbers for the electrons counts as a value, since they rest on that soft vibration.", "Holes, at M: the conductivity mass is 2.9, and α uses ⟨√m⟩² = 3.4. Summed over the polar modes, α is 10.85, and with a mean phonon of 33 meV the length √(ħ/2mω) is 5.8 Å. The polaron is bound by 513 meV, and its mass is 1400. With the band's anisotropy, the coupling is taken to add to the polaron's mass as α = 13.37 would in a round band. By direction and band, the masses run from about 1.8 to 14 or more, so one mass stands for them only roughly. The polaron's binding and mass are unsure, since so strongly coupled a carrier may well trap itself and hop, which a large polaron's model doesn't describe. None of these numbers for the holes counts as a value, since they rest on that soft vibration.", "The remaining notes are on the crystal's structure and ground state.", "The crystal lies 6 meV per atom above another structure of this formula, one built by analogy with a form of K₃NdV₂O₈, in space group P2_1/m."]}, "run_times": {"this_property": ["Our DFT code, r²SCAN DFPT Γ-point phonons, permittivity and Born charges with their ground state (14 atoms, 48 k-points): 6.5 min on 16 vCPUs (Intel Xeon).", "Our DFT code, r²SCAN single point with band energies (14 atoms, 48 k-points, bands at 56 k-points): 18 s on 4 vCPUs (Intel Xeon).", "Our DFT code, r²SCAN single point with band energies (14 atoms, 48 k-points, bands at 98 k-points): 9 s on 16 vCPUs (Intel Xeon).", "Together these used 1.8 vCPU-hours."]}}